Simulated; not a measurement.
{"formula": "C12H4B2Br2Cl4", "space_group": "C2/c", "property": "electric field gradients and quadrupole couplings", "method": {"name": "r²SCAN+rVV10", "program": "dft", "known_error": "In our tests on 74 crystals, 83 quadrupole couplings of various elements lay typically 10% from the measured ones, and within 25% four times in five, though small ones can be far off."}, "notes": ["The gradients are for atoms at rest. Vzz is the tensor's principal value of largest size. A coupling is the size of eQVzz/h, for the isotope's tabulated quadrupole moment Q (Stone, IAEA, INDC(NDS)-0833, 2021). A site's number counts its element's sites in the structure's order.", "Our tests had no ²H. Where water or a CH₃, NH₃ or NH₄ group turns, a measured coupling is an average, and can be far smaller.", "The remaining notes are on the crystal's structure and ground state.", "In a crystal of molecules, the gap in r²SCAN+rVV10 was typically 35 to 45% narrower than by G₀W₀ in our tests."], "caution": "Some of these results are doubtful; see the notes after them.", "structure": {"cell": {"a": 20.922, "b": 3.83, "c": 17.902, "beta": 103.2}, "sites": [["C", "8f", 0.0374, 0.1803, 0.0731], ["C", "8f", 0.0698, 0.1447, 0.0117], ["C", "8f", 0.0705, 0.3422, 0.1408], ["C", "8f", 0.1337, 0.271, 0.0213], ["C", "8f", 0.1345, 0.4624, 0.1497], ["C", "8f", 0.1663, 0.4256, 0.0896], ["H", "8f", 0.0467, 0.3741, 0.1882], ["H", "8f", 0.1594, 0.2477, 0.9753], ["B", "8f", 0.0332, 0.036, 0.4368], ["Br", "8f", 0.0763, 0.0769, 0.3526], ["Cl", "8f", 0.1732, 0.3484, 0.7348], ["Cl", "8f", 0.2456, 0.4297, 0.5989]], "relaxed_in": "r²SCAN+rVV10", "starting_structure": "a measured one from the Crystallography Open Database"}, "values": {"sites": {"C1": {"Vzz_1e21_V_per_m2": 3.55, "asymmetry": 0.44}, "C2": {"Vzz_1e21_V_per_m2": 3.46, "asymmetry": 0.46}, "C3": {"Vzz_1e21_V_per_m2": 3.17, "asymmetry": 0.32}, "C4": {"Vzz_1e21_V_per_m2": 3.24, "asymmetry": 0.31}, "C5": {"Vzz_1e21_V_per_m2": -3.14, "asymmetry": 0.48}, "C6": {"Vzz_1e21_V_per_m2": -3.15, "asymmetry": 0.61}, "H1": {"Vzz_1e21_V_per_m2": 2.8, "asymmetry": 0.06, "isotope": "2H", "quadrupole_coupling_size_MHz": 0.193, "highest_NQR_line_MHz": 0.148}, "H2": {"Vzz_1e21_V_per_m2": 2.8, "asymmetry": 0.06, "isotope": "2H", "quadrupole_coupling_size_MHz": 0.193, "highest_NQR_line_MHz": 0.148}, "B": {"Vzz_1e21_V_per_m2": 3.58, "asymmetry": 0.86, "isotope": "11B", "quadrupole_coupling_size_MHz": 3.52, "highest_NQR_line_MHz": 1.96}, "Br": {"Vzz_1e21_V_per_m2": 39.2, "asymmetry": 0.6, "isotope": "79Br", "quadrupole_coupling_size_MHz": 292, "highest_NQR_line_MHz": 155}, "Cl1": {"Vzz_1e21_V_per_m2": 36.1, "asymmetry": 0.2, "Vzz_axis": "towards a neighbouring C", "isotope": "35Cl", "quadrupole_coupling_size_MHz": 71.3, "highest_NQR_line_MHz": 35.9}, "Cl2": {"Vzz_1e21_V_per_m2": 35.9, "asymmetry": 0.19, "Vzz_axis": "towards a neighbouring C", "isotope": "35Cl", "quadrupole_coupling_size_MHz": 70.8, "highest_NQR_line_MHz": 35.6}}}, "ground_state": {"method": "r²SCAN+rVV10", "program": "dft", "energy_above_hull_meV_per_atom": 272, "magnetic_order": "none"}, "notes_on_the_results": {"notes": ["By Löwdin's projections, Cl1's p orbital along the axis of Vzz holds 1.25 electrons, and the two across it 1.92 each on average; Cl2's p orbital along the axis of Vzz holds 1.26 electrons, and the two across it 1.93 each on average. These counts move charge from anions to cations, so they compare only between sites with like neighbours, and to about 0.03 electron. In our tests such counts followed large changes of a gradient, but not always those of about 10%.", "Where the asymmetry is near 1, Vzz's sign and axis say little."]}, "run_times": {"this_property": ["r²SCAN+rVV10 single point with electric field gradients (48 atoms, 60 k-points): 17 s on 16 vCPUs (AMD EPYC).", "r²SCAN+rVV10 single point (48 atoms, 60 k-points): 16 s on 16 vCPUs (AMD EPYC).", "Together these used 8.8 vCPU-minutes."]}}